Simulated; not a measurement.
{"formula": "Ta5Nb4Fe", "space_group": "P4/mmm", "property": "plasma frequency and Fermi velocity", "method": {"name": "r²SCAN", "program": "The DFT code and BoltzTraP2 26.3.1", "known_error": "In our tests on 28 metals, its plasma frequencies missed the measured ones by 13% in the median and were mostly too high, most of all in the magnets Fe and FeSn, at 1.7 and 2.6 times the measured."}, "notes": ["BoltzTraP2 interpolated the bands from 1095 irreducible k-points. The sums over the Fermi surface are at 300 K, without spin–orbit coupling. The plasma frequency is Drude's, unscreened. All electrons are taken to have one mean free path λ, which isn't calculated. Correlations that make electrons heavier are left out.", "These are the figures of the magnetic order that is given, and can change much with that order.", "The remaining notes are on the crystal's structure and ground state.", "r²SCAN puts the magnetic metals Cr, Fe and Co too low in energy beside many of their compounds, so one that has been made can seem unstable, most of all where that element is among its competing phases.", "r²SCAN can give a metal moments that are too large, or that the real one lacks, and can choose the wrong order."], "caution": "The crystal's structure or ground state is in some doubt; see the notes after the results.", "values": {"plasma_frequency_eV": 6.08, "rms_fermi_velocity_1e5_m_per_s": 4.67, "resistivity_times_mean_free_path_1e-16_ohm_m2": 6.6, "lowest_plasma_frequency_eV": 3.41, "highest_plasma_frequency_eV": 7.04, "resistivity_times_mean_free_path_along_best_axis_1e-16_ohm_m2": 4.93, "resistivity_times_mean_free_path_along_worst_axis_1e-16_ohm_m2": 20.5}, "structure": {"cell": {"a": 3.256, "c": 16.347}, "sites": [["Ta", "1a", 0, 0, 0], ["Ta", "2g", 0, 0, 0.2067], ["Ta", "2g", 0, 0, 0.4095], ["Nb", "2h", 0.5, 0.5, 0.1026], ["Nb", "2h", 0.5, 0.5, 0.3071], ["Fe", "1d", 0.5, 0.5, 0.5]], "relaxed_in": "r²SCAN", "starting_structure": "a calculated one from the Alexandria database"}, "ground_state": {"method": "r²SCAN", "program": "dft", "energy_above_hull_meV_per_atom": 38, "magnetic_order": "antiferromagnetic", "kind_of_order_is_decided_in_this_method": false}, "notes_on_the_results": {"notes": ["The plasma frequency is 7.04 eV in the ab plane and 3.41 along c, with a root mean square of 6.08. On their own k-mesh, these sums have 1.12 states per eV and atom at the Fermi level.", "The resistivity times λ is 4.93 × 10⁻¹⁶ Ω m² in the ab plane and 20.5 along c, with a harmonic mean of 6.60.", "The remaining notes are on the crystal's structure and ground state.", "The magnetic order is undecided, since the lowest states are too close to rank with confidence."]}, "run_times": {"this_property": ["r²SCAN single point with band energies, 13 runs (20 atoms, 484 k-points, spin-polarised): from 52 s (bands at 36 k-points) to 2.7 min (bands at 320 k-points) on 16 vCPUs (AMD EPYC), summing to 24 min.", "BoltzTraP2, band interpolation and Boltzmann transport, 5 runs (20 atoms, 56 bands): from 12 s (184 irreducible k-points) to 23 s (1,095 irreducible k-points) on 4 vCPUs (Intel Xeon), summing to 85 s.", "Together these used 6.4 vCPU-hours."]}}